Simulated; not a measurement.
{"formula": "PdPt3S4", "space_group": "P4_2/m", "property": "spin–orbit splittings at the band edges", "method": {"name": "r²SCAN with spin–orbit coupling", "program": "dft", "known_error": "In our tests on 11 semiconductors with no atom heavier than tellurium, r²SCAN's split-off energies were typically 5% under the measured ones (in Carrier and Wei, arXiv:cond-mat/0403409), while its gaps are usually too narrow, and its spin splittings have had only one test against measurement (Sakano et al., arXiv:1205.3005)."}, "notes": ["The bands, and so the gap, were made self-consistent with spin–orbit coupling, with no atom moved.", "The crystal has an inversion, which with time reversal keeps every level twofold, so no band's spins are split.", "Coordinates of k are in the reciprocal axes of the conventional cell.", "The remaining notes are on the crystal's structure and ground state.", "With spin–orbit coupling a gap in r²SCAN is usually too narrow, so it needn't be nearer the real one than the gap without."], "caution": "The crystal's structure or ground state is in some doubt; see the notes after the results.", "structure": {"cell": {"a": 6.442, "c": 6.615}, "sites": [["Pd", "2c", 0, 0.5, 0], ["Pt", "2e", 0, 0, 0.25], ["Pt", "4j", 0.4724, 0.2565, 0], ["S", "8k", 0.1958, 0.3055, 0.2279]], "relaxed_in": "r²SCAN", "starting_structure": "a calculated one, made by putting other elements into a structure from the Materials Project or the Crystallography Open Database and relaxing it with the learned potential PET-OMat"}, "values": {"r²SCAN_gap_without_the_coupling_eV": 0.47, "r²SCAN_gap_with_the_coupling_eV": 0.37, "valence_top_at": "Γ", "conduction_bottom_at": "near k = (0, 0, 0.08)", "valence_spin_splitting_meV": 0, "valence_spin_splitting_coefficient_α_eV_Å": 0, "conduction_spin_splitting_meV": 0, "conduction_spin_splitting_coefficient_α_eV_Å": 0}, "ground_state": {"method": "r²SCAN", "program": "dft", "energy_above_hull_meV_per_atom": 23, "magnetic_order": "none"}, "notes_on_the_results": {"notes": ["Without the coupling, neither edge is a threefold level that lies clear of the other bands, so no split-off energy is given.", "The remaining notes are on the crystal's structure and ground state.", "In r²SCAN, a gap as narrow as this crystal's is often half the real one, or less."]}, "run_times": {"this_property": ["r²SCAN+SOC single point with band energies (16 atoms, 54 k-points, with a search for the band edges over many further k-points): 16 s on 16 vCPUs (AMD EPYC)."]}}